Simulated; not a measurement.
{"formula": "Li2S", "space_group": "Fm-3m", "property": "relaxed structure and ground state", "method": {"name": "BLYP", "program": "dft", "in_general": "The crystal is relaxed with density functional theory in a plane-wave PAW code, using BLYP, a GGA functional, with spin. DFT starts from a learned potential's guess (PET-MAD or PET-OMat) where that lies near the starting structure, and from the starting structure too where the guess goes far. A few collinear magnetic orders are tried wherever a moment survives, and the relaxation keeps the starting symmetry unless such an order lowers it. All this is at 0 K, for perfectly ordered crystals, without zero-point energy, spin–orbit coupling, a Hubbard U or long-range dispersion forces."}, "values": {"volume_Å3_per_atom": 15.95, "density_g_per_cm3": 1.59, "formation_energy_eV_per_atom": -1.501, "band_gap_eV": 3.65, "least_direct_gap_eV": 4.32, "magnetic_order": "none"}, "structure": {"cell": {"a": 5.762}, "sites": [["Li", "8c", 0.25, 0.25, 0.25], ["S", "4a", 0, 0, 0]], "relaxed_in": "BLYP", "starting_structure": "a measured one from the Crystallography Open Database", "before_relaxation": {"space_group": "Fm-3m", "cell": {"a": 5.723}, "sites": [["Li", "8c", 0.25, 0.25, 0.25], ["S", "4a", 0, 0, 0]]}}, "measured": ["Measured at an unlisted temperature: a = 5.723 Å (Solid State Ionics, Proc. Symp. A2 Int. Conf. Adv. Mater. 1991, 325, 1992; COD 1539542). The relaxed volume is 2.1% larger."], "notes_on_the_results": {"notes": ["Relaxed Li₂S: space group Fm-3m, 3 atoms in the primitive cell, 15.95 Å³ per atom, 1.59 g/cm³", "Neighbours: Li has 4 S at 2.50 Å [LiS₄ tetrahedron]. S has 8 Li at 2.50 Å [SLi₈ cube]. The shortest Li–Li distance is 2.88 Å.", "Formation energy: −1.501 eV per atom, from bcc Li (space group Im-3m) and orthorhombic S₈ (space group Fddd).", "Magnetism: no moments survive from a start with parallel spins.", "Band gap (BLYP): 3.65 eV, indirect, from Γ to X. The least direct gap is 4.32 eV, at Γ."]}, "run_times": {"this_calculation": ["BLYP single point, 2 runs (3 atoms): 3 s (9×9×9 k-mesh) and 4 s (6×6×6 k-mesh, spin-polarised) on 4 vCPUs (Intel Xeon).", "BLYP relaxation (3 atoms, 6×6×6 k-mesh, 5 steps): 4 s on 4 vCPUs (Intel Xeon).", "BLYP single point with band energies, 2 runs (3 atoms, 6×6×6 k-mesh): 3 s (bands at 52 k-points) and 3 s (bands at 5 k-points) on 4 vCPUs (Intel Xeon).", "Together these used 68 vCPU-seconds."]}}